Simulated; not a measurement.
{"formula": "TlPbUCl6", "space_group": "P-31c", "property": "magnetic ground state among collinear orders", "method": {"name": "r²SCAN+U (U = 1 eV on uranium)", "program": "dft", "known_error": "On oxides and halides of Ce and uranium we have tested it on only two measured magnets, which are too few to give its error."}, "notes": ["The moments are spins alone, and a site's is that within a sphere whose radius is about 0.4 of its atom's shortest bond.", "The values with spin–orbit coupling rest on a further run, with no atom moved and the spins started along c. All the others leave it out. A small change in an actinide's spin doesn't show that the coupling matters little.", "The moments on uranium are the spins alone, without the orbital moment, which opposes the spin and is usually as large or larger. The real moments on uranium, and their order, may be quite different, or they may vanish.", "In our tests on UO₂, CeO₂ and CeF₃, the gap in r²SCAN+U was about 1 to 3 eV too narrow (against the measured gaps in Chen and Kaltsoyannis, J. Phys. Chem. C 126, 11426, 2022; Lukens et al., Chemical Science, 2023; and Itoh et al., Journal of Luminescence, 2009).", "With spin–orbit coupling a gap in r²SCAN+U is usually too narrow, so it needn't be nearer the real one than the gap without."], "caution": "Some of these results are doubtful; see the notes after them.", "structure": {"cell": {"a": 7.464, "c": 13.159}, "sites": [["Tl", "2b", 0, 0, 0], ["Pb", "2c", "1/3", "2/3", 0.25], ["U", "2d", "2/3", "1/3", 0.25], ["Cl", "12i", 0.0125, 0.3707, 0.6324]], "relaxed_in": "r²SCAN+U (U = 1 eV on uranium)", "starting_structure": "a calculated one from the Alexandria database"}, "values": {"magnetic_order": "ferromagnetic", "kind_of_order_is_decided_in_this_method": false, "net_moment_μB_per_formula_unit": 3.0, "magnetisation_T": 0.11, "site_moments_μB": {"U": 2.72}, "with_spin_orbit": {"sizes_of_spin_moments_μB": {"U": 2.61}, "net_spin_moment_μB_per_formula_unit": 2.9}, "without_it_on_the_same_k_points": {"sizes_of_spin_moments_μB": {"U": 2.72}, "net_spin_moment_μB_per_formula_unit": 3.0}}, "ground_state": {"method": "r²SCAN+U", "program": "dft", "energy_above_hull_meV_per_atom": 54}, "notes_on_the_results": {"notes": ["The magnetic order is undecided, since the lowest states are too close to rank with confidence. One of them has opposed spins and no net moment, and the values are for another. The spins lie 7.5 Å or more apart and hardly couple, so they would be paramagnetic at all but the lowest temperatures.", "This is the lowest state found from seven collinear starts. With the full k-points, and relaxed only where that promised a gain, the best other state, in which the share of U–U pairs that are opposed is none at 7.46 Å and all at 7.87 Å, lies within 0.1 meV per U of it. The gap depends on the order: in r²SCAN+U and on the same k-points, another state, with opposed spins and no net moment, has a gap that is 0.05 eV wider.", "The electrons with a U may settle in several states, and this is the lowest that a search found in this cell. A run that starts from free atoms' orbitals, with high parallel spins, ends instead in a metal. That lies 85 meV per atom above the lowest state that a search of the orbitals finds, with both on a starting guess that a learned potential had relaxed and DFT hadn't."]}}